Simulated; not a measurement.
{"step": "Hf(N(CH3)2)3(NH3)(Cp)* → Hf(HN(CH3)2)(N(CH3)2)2(NH2)(Cp)*", "abbreviations": {"Cp": "cyclopentadienyl, C5H5"}, "face": "HfN(100)", "about": "Part of a network of reactions for the thermal atomic layer deposition of HfN on itself. The slab was cut from the crystal at rev-vdW-DF2's lattice (a = 4.529 Å), and is 6.9 Å thick, with its lowest 50% of atoms held and Hf and N outermost. In rev-vdW-DF2 it had the lowest surface energy of 6 endings with the film's own formula, of 6 low-index faces that aren't polar, each in its smallest cell. In rev-vdW-DF2's tests of this slab with Cl, CO and an adatom, a finer k-mesh than the energies' moved an energy of adsorption by up to 0.02 eV (1.1%), a wider cell (where the site was the same) by 0.01 eV (0.6%), and more held layers by 0.07 eV (3.0%), where the percentages are of those energies' mean size. Its low work function can bring the program's warning of density in the vacuum, but 7.5 Å more vacuum moved the energies of NH₃, NH₂ and Br by at most 0.001 eV (0.1% of their binding). Vibrations are taken on a rigid slab, so by the reduced mass the stretch of a bond to one of its N, other than H's, can be a quarter or more too low.", "method": "Plane-wave PAW DFT in our DFT code. rev-vdW-DF2 made the structures and vibrations, from starts that learned potentials proposed, and r²SCAN+rVV10, optB88-vdW and RPBE are single points on those structures. optB88-vdW is close kin to rev-vdW-DF2, so their agreement shows little, and RPBE has no dispersion, so it binds large fragments too weakly. A star marks what is adsorbed. Each fragment is alone in its cell on a clean face, where a film that grows is crowded and rough. Energies are electronic, with no zero-point energy unless they say so. The slab is Hf60N60, with its lowest 60 atoms held, in a cell of 1.54 nm² by 27.5 Å, with a dipole correction. Its k-mesh is 2×2 shifted for structures and 3×3 shifted for energies, which are extrapolated from a Gaussian smearing of 0.2 eV. Each energy had a search for lower electronic states. rev-vdW-DF2's also tested for a magnet, and the other methods have spin only where it found one. Wavenumbers are with the slab held still, so by the reduced mass the stretch of a bond to one of its atoms is too low, by up to about half where that atom is much the lighter. Reactants and products are each at their lowest found, and apart, from runs that aren't among those timed here. Atoms count as bonded within 1.22 times the sum of their covalent radii plus 0.1 Å, and hollows of different stacking aren't told apart.", "search": "The learned potential PET-MAD began 36 scans and 80 guesses with the bonds half made, and refined the lowest, which it also tried at 24 other places. Another learned potential climbed from 32 copies of the lowest tops. DFT tried 3 of the lowest paths, and a lower one may exist. Moves between sites and conformers are taken to be faster than the step. One calculator jumped between all these structures, which is the likely cause of any warning on its trajectory's energy.", "known_errors": ["Against 15 barriers of small molecules on Ru, Rh, Ir and NiAl, derived from measurements (three are those of functionals that match molecular beams, one of them RPBE), the mean absolute error was 0.41 eV (46% of the mean size) in rev-vdW-DF2, 0.50 (55%) in r²SCAN+rVV10, 0.35 (39%) in optB88-vdW and 0.16 (18%) in RPBE. On average rev-vdW-DF2 put the 7 from the gas 0.56 eV (77%) too low, the 5 splittings on the surface 0.29 eV (31%) too low and the 3 recombinations 0.28 eV (22%) too high. In rev-vdW-DF2, 29 differences between them of over 0.2 eV (0.87 on average) were 58% off, and 86% had the right sign. So rev-vdW-DF2 missed our pass mark (0.2 eV and 25%, with differences under 50% off and 85% right in sign). RPBE met it. Trends between faces are barely tested. No measured case had a halogen, a precursor or a large ligand, or was on Mo or a silicide.", "In all 26 whole reactions that were checked against tabulated enthalpies (of metal halides, carbonyls and RuO₄), all four methods put the way from the gaseous precursor to the film too far uphill, by a mean 1.6 to 1.9 eV a molecule (47% to 57% of the mean size). Their spread doesn't show this error, and how it's shared among the steps is unknown.", "A random 162 steps were searched again on PET-MAD alone, about three times as hard and from another seed. In rev-vdW-DF2 its top was over 0.1 eV lower (about 14% of a typical barrier) in 24, and that much higher in 11. Only 10 of the lower ones were converged saddles that lead to the products, and those were at most 0.5 eV lower.", "As a test of the program alone, VASP made r²SCAN+rVV10 single points on the same structures for 1099 steps of smaller fragments without spin. Its barriers differed from our DFT code's by a mean 0.004 eV (0.6% of their mean size), and by at most 0.03."], "outcome": "The top is a saddle that was converged on DFT's forces, with a negative curvature along its mode. DFT relaxations from its two sides gave the structures before and after it. Those could stop at 0.05 eV/Å, so either may be a shelf and no true minimum.", "top_above_the_reactants_eV": {"rev-vdW-DF2": 1.72, "r²SCAN+rVV10": 1.84, "optB88-vdW": 1.83, "RPBE": 1.23, "range": "0.61 eV, 37% of their mean size (0.12 eV without RPBE)"}, "reaction_energy_eV": {"r²SCAN+rVV10": -0.89, "optB88-vdW": -0.81, "RPBE": -0.82, "signs": "agree"}, "rates": {"about": "By transition-state theory, at kT/h over the highest in free energy of the top and the two sides, with no tunnelling, diffusion or count of equivalent paths. Where two fragments meet, a constant is per site, and is to be multiplied by both coverages. The adsorbate's atoms vibrate harmonically on a rigid slab, with imaginary modes and those under 50 cm⁻¹ raised to that, which understates the entropy of what is loosely bound.", "°C": [200, 300, 400], "forward": {"rev-vdW-DF2_zero_point_change_to_the_top_eV": -0.14, "rev-vdW-DF2_prefactor_over_the_top_at_300_°C_per_s": "7.2e+12", "log10_rate_constant_per_s": {"rev-vdW-DF2": [-4.0, -1.0, 1.0], "r²SCAN+rVV10": [-5.3, -2.1, 0.2], "optB88-vdW": [-5.1, -1.9, 0.3], "RPBE": [1.2, 3.3, 4.7], "range": [6.5, 5.4, 4.5], "range_without_RPBE": [1.3, 1.1, 0.8]}}, "backward": {"rev-vdW-DF2_zero_point_change_to_the_top_eV": -0.11, "rev-vdW-DF2_prefactor_over_the_top_at_300_°C_per_s": "2.0e+13", "log10_rate_constant_per_s": {"rev-vdW-DF2": [-12.4, -7.9, -4.7], "r²SCAN+rVV10": [-14.7, -9.8, -6.3], "optB88-vdW": [-13.6, -8.9, -5.6], "RPBE": [-7.5, -3.8, -1.3], "range": [7.2, 6.0, 5.0], "range_without_RPBE": [2.3, 1.9, 1.6]}}}, "in_rev-vdW-DF2": {"apart": {"Hf(N(CH3)2)3(NH3)(Cp)*": "Hf to 4 Hf and 1 N; N to 1 Hf (×3)", "Hf(HN(CH3)2)(N(CH3)2)2(NH2)(Cp)*": "Hf to 4 Hf and 1 N; N to 1 Hf (×3); C to 1 Hf"}, "along_the_path": {"before": {"eV_against_the_top_on_the_structures_mesh": -0.43, "parting_N39–H41_Å": 1.03, "forming_N24–H41_Å": 2.66, "bonded": "N to 1 Hf (×2); C to 1 Hf"}, "top": {"eV_against_the_top_on_the_structures_mesh": 0.0, "parting_N39–H41_Å": 1.2, "forming_N24–H41_Å": 1.45, "bonded": "N to 1 Hf (×2); H to 1 Hf"}, "after": {"eV_against_the_top_on_the_structures_mesh": -1.14, "parting_N39–H41_Å": 2.38, "forming_N24–H41_Å": 1.04, "bonded": "N to 1 Hf (×2); C to 1 Hf; H to 1 Hf"}}, "at_the_top": {"bonds_to_the_slab_Å": {"N6–Hf(s)": [2.68], "N39–Hf(s)": [2.59], "H40–Hf(s)": [2.34]}, "own_bonds_Å": {"Hf1–N6": 2.28, "C2–N6": 1.48, "N6–C7": 1.48, "Hf1–N15": 2.08, "C11–N15": 1.46, "N15–C16": 1.45, "Hf1–N24": 2.25, "C20–N24": 1.45, "N24–C25": 1.46, "Hf1–C29": 2.53, "Hf1–C31": 2.51, "C29–C31": 1.42, "Hf1–C33": 2.5, "C31–C33": 1.42, "Hf1–C35": 2.5, "C33–C35": 1.42, "Hf1–C37": 2.51, "C29–C37": 1.42, "C35–C37": 1.42, "Hf1–N39": 2.36, "Hf1–H41": 2.28, "N39–H41": 1.2}, "bader_charge_e": -0.33, "bader_charges_e": {"Hf1": 2.27, "C2": 0.29, "N6": -1.17, "C7": 0.28, "C11": 0.34, "N15": -1.15, "C16": 0.29, "C20": 0.29, "N24": -1.15, "C25": 0.33, "C29": -0.14, "C31": -0.15, "C33": -0.14, "C35": -0.16, "C37": -0.15, "N39": -1.32}, "work_function_eV": {"clean": 2.87, "with_it": 2.26}, "d_band_centre_of_the_bonded_atoms_when_clean_eV": 1.44, "largest_move_of_a_slab_atom_Å": 0.11, "wavenumbers_cm-1": "941i 36 39 52 59 76 85 95 114 121 136 139 149 165 168 188 209 211 223 227 231 244 251 253 257 271 281 283 297 307 319 326 334 343 388 406 489 501 507 524 592 597 603 677 780 789 798 833 837 872 874 886 927 930 948 1006 1010 1011 1035 1039 1048 1055 1058 1060 1068 1075 1098 1105 1111 1124 1131 1134 1191 1204 1230 1249 1347 1350 1361 1362 1364 1366 1391 1403 1409 1411 1417 1423 1424 1428 1429 1435 1439 1445 1447 1454 1470 1475 1502 1575 1587 2746 2750 2783 2786 2823 2850 2855 2862 2873 2878 2882 2884 2890 2977 2994 3000 3034 3059 3075 3129 3130 3142 3155 3160 3389", "structure_Å": "Hf1 0.00 0.00 3.88; C2 -2.64 -1.49 2.99; H3 -2.81 -1.78 4.05; H4 -3.13 -0.53 2.82; H5 -3.18 -2.26 2.38; N6 -1.21 -1.47 2.63; C7 -0.76 -2.87 2.82; H8 -0.96 -3.25 3.84; H9 -1.33 -3.55 2.14; H10 0.32 -3.00 2.63; C11 -1.65 2.53 4.91; H12 -0.96 2.43 5.76; H13 -1.48 3.54 4.47; H14 -2.69 2.52 5.29; N15 -1.44 1.50 3.90; C16 -2.30 1.79 2.78; H17 -2.20 1.00 2.01; H18 -2.08 2.80 2.34; H19 -3.37 1.82 3.06; C20 1.08 2.85 2.82; H21 0.94 3.57 3.65; H22 1.86 3.34 2.17; H23 0.12 2.81 2.28; N24 1.52 1.54 3.25; C25 2.88 1.64 3.77; H26 3.53 2.21 3.06; H27 3.34 0.65 3.90; H28 2.92 2.17 4.75; C29 0.81 -1.78 5.49; H30 1.19 -2.71 5.08; C31 -0.53 -1.50 5.83; H32 -1.37 -2.18 5.75; C33 -0.60 -0.16 6.30; H34 -1.50 0.34 6.63; C35 0.71 0.39 6.24; H36 1.00 1.40 6.53; C37 1.58 -0.61 5.74; H38 2.65 -0.51 5.59; N39 1.65 -0.81 2.40; H40 1.19 -1.49 1.75; H41 1.67 0.39 2.38; H42 2.53 -1.21 2.73; Hf(s) -1.15 -1.13 -0.03; Hf(s) 1.99 -0.33 -0.12"}}, "run_times": ["a search for a fragment's poses with the learned potential PET-MAD (162 atoms): 2,014 s on 16 vCPUs (AMD EPYC).", "a search for a step's saddles with the learned potential PET-MAD (162 atoms): 8,584 s on 16 vCPUs (AMD EPYC).", "a run of our DFT code that needed more memory, 3 runs (120 to 162 atoms): 295 to 6,925 s each on 16 vCPUs (AMD EPYC).", "rev-vdW-DF2 search for a saddle and its ends in our DFT code, with the learned potential PET-MAD choosing the steps (162 atoms): 6,625 s on 32 vCPUs (AMD EPYC).", "rev-vdW-DF2 relaxation of a slab in our DFT code (120 atoms): 125 s on 16 vCPUs (AMD EPYC).", "rev-vdW-DF2 single point on a slab in our DFT code, with a search for lower electronic states, 2 runs (120 to 162 atoms): 761 to 1,102 s each on 32 vCPUs (AMD EPYC, Intel Xeon).", "r²SCAN+rVV10 single point on a slab in our DFT code, with a search for lower electronic states, 2 runs (120 to 162 atoms): 635 to 994 s each on 16 vCPUs (AMD EPYC, Intel Xeon).", "optB88-vdW single point on a slab in our DFT code, with a search for lower electronic states, 2 runs (120 to 162 atoms): 197 to 323 s each on 16 vCPUs (AMD EPYC, Intel Xeon).", "RPBE single point on a slab in our DFT code, with a search for lower electronic states, 2 runs (120 to 162 atoms): 226 to 294 s each on 16 vCPUs (Intel Xeon).", "rev-vdW-DF2 single point on a slab in our DFT code, with a search for lower electronic states (120 atoms): 122 s on 16 vCPUs (AMD EPYC).", "searches for saddles and their ends with a learned potential, and not DFT (162 atoms): 26 s on one shared H100.", "rev-vdW-DF2 search for a saddle and its ends in our DFT code, with the learned potential PET-MAD choosing the steps, 2 runs (162 atoms): 2,138 to 12,183 s each on 16 vCPUs (AMD EPYC, Intel Xeon).", "rev-vdW-DF2 relaxation of a held top in our DFT code, with the learned potential PET-MAD choosing the steps (162 atoms): 504 s on 16 vCPUs (AMD EPYC).", "rev-vdW-DF2 force constants of an adsorbate by finite differences in our DFT code, 7 runs (162 atoms): 1,563 to 5,582 s each on 16 vCPUs (AMD EPYC, Intel Xeon)."]}